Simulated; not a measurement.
{"formula": "Dy2CF2", "space_group": "P-3m1", "property": "refractive index and optical absorption", "method": {"name": "r²SCAN by independent particles, moved to HSE06's gap, without excitons, local fields, phonons or spin–orbit coupling", "program": "our DFT code", "known_error": "We have no test with 4f electrons held in the core, and in our tests on 54 other crystals with direct gaps over 1.2 eV, it missed the refractive index measured below the gap by 3% on average."}, "notes": ["The 4f electrons of Dy are held in the core, so every transition from or to them is missing, and the real crystal can absorb light below these onsets.", "The onsets share the error of HSE06's gap. In our tests on six semiconductors with 4f electrons in the core, HSE06's gap was narrower than the measured one, mostly an edge of absorption, by 0.35 eV on average and by up to 0.6.", "The remaining notes are on the crystal's structure and ground state.", "Dy is calculated as trivalent, with its 4f electrons held in the core, so their moment and levels are left out. Its PAW file is pslibrary's, regenerated with an added f projector that was set by agreement with VASP.", "The gap in r²SCAN is typically 20 to 30% too narrow, by our tests."], "caution": "Some of these results are doubtful; see the notes after them.", "values": {"refractive_index_at_long_wavelengths": 2.5, "electronic_permittivity": 6.23, "refractive_index_at_589_nm": 3.21, "refractive_index_at_589_nm_by_polarisation": {"across c": 3.5, "along c": 2.55}, "birefringence_at_long_wavelengths": 0.257, "birefringence_at_589_nm": 0.952, "abbe_number": null, "onset_of_direct_absorption_at_1_per_μm_eV": 2.05, "onset_above_band_gap_eV": 0.18, "onset_of_direct_absorption_at_10_per_μm_eV": 2.19, "direct_absorption_at_589_nm_per_μm": 6.5, "efficiency_of_an_ideal_solar_cell_0.5_μm_thick_by_direct_absorption_percent": 19.4}, "structure": {"cell": {"a": 3.658, "c": 6.288}, "sites": [["Dy", "2d", "1/3", "2/3", 0.215], ["C", "1a", 0, 0, 0], ["F", "2d", "1/3", "2/3", 0.6122]], "relaxed_in": "r²SCAN", "starting_structure": "a calculated one, made by putting other elements into a structure from the Materials Project or the Crystallography Open Database and relaxing it with the learned potential PET-OMat"}, "ground_state": {"method": "r²SCAN", "program": "our DFT code", "energy_above_hull_meV_per_atom": 0, "magnetic_order_without_4f_moments": "none"}, "notes_on_the_results": {"notes": ["Every transition is moved up by 0.54 eV, which makes the least direct gap 2.05 eV, as in HSE06. The band gap in HSE06 is 1.88 eV, and without phonons nothing is absorbed between the two.", "The transition across r²SCAN's least direct gap, at M, is allowed: its Kane energy 2|p|²/m is 1.20 eV, as a mean over polarisations (1.8 across c and 0.00 along c).", "Some polarisation reaches 1 per μm at 2.05 eV, and at 2.29 eV all of them do, a spread of 0.24 eV. By axis, it is first reached at 2.05 eV across c and 2.29 eV along c.", "Up to 9 eV, the mean ε₂, smoothed by 0.1 eV, has peaks of 5.3 at 2.7 eV, 5.8 at 4.0 eV, 4.0 at 5.3 eV and 7.3 at 7.9 eV.", "Light of 589 nm lies above the direct gap, so the index there is the real part of a complex one, which we haven't tested and which can change fast with the wavelength. The mean index rises by 0.0900 from 656 to 486 nm, for an Abbe number of 24.5, which doesn't count, since the crystal absorbs at or near those wavelengths.", "Sunlight (AM1.5G) offers 17.5 mA/cm² above the band gap of 1.88 eV, of which a film 500 nm thick on a mirror, with no reflection at its front, absorbs 13.4 by direct transitions. With only the radiative loss of a perfect absorber with that gap, a film's efficiency would be 19.4%."]}, "run_times": {"this_property": ["Our DFT code, HSE06 single point with band energies (5 atoms, 243 k-points, bands at 3 k-points): 49 s on 16 vCPUs (Intel Xeon).", "Our DFT code, r²SCAN single point with independent-particle optics (5 atoms, 288 k-points, 47 bands, k·p interpolation between the k-points): 31 s on 4 vCPUs (Intel Xeon).", "Our DFT code, r²SCAN single point with independent-particle optics (5 atoms, 288 k-points, 1 k-point for the optics, 19 empty bands): 8 s on 4 vCPUs (Intel Xeon).", "Together these used 16 vCPU-minutes."]}}